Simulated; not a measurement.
{"formula": "LaYS3", "space_group": "Pnma", "property": "phonon spectrum", "method": {"name": "harmonic phonons by finite displacements in r²SCAN+rVV10", "program": "The DFT code for the forces and phonopy 4.13 for the interpolation, with our own scripts for the force constants and sums", "known_error": "In our tests of r²SCAN on insulators without moments, the highest optical frequency at Γ, without any longitudinal shift, was typically 1.3% from the measured one (91 crystals) and the entropy at 298 K 1.2% (62), with nine in ten within about 6 and 4%, but one soft polar mode was 30% too low."}, "notes": ["The force constants are from frozen waves at 8 distinct wavevectors, on a superlattice that is at least 13 Å across.", "The LO–TO splitting is from Born charges and ε∞ found by perturbation theory with r²SCAN.", "The optical frequencies at Γ are without the shift of the longitudinal modes.", "The sums over the modes are given whether or not the crystal survives to each temperature, and leave out anharmonicity and thermal expansion.", "An instability between the calculated wavevectors could be missed, as could a weak one to a uniform strain.", "The Debye temperature is that of a Debye spectrum with the same mean frequency, and can lie far from the usual one, which rests on the sound waves.", "The dispersion's lines are in the reciprocal axes of the conventional cell, and run from Γ up to the wave that doubles the primitive cell. A point with * is interpolated, which is least sure for the lowest branches, and can make a real mode imaginary. At ζ = 0 the longitudinal modes have their shift for that direction.", "Wavevectors q are in the reciprocal axes of the conventional cell.", "The remaining notes are on the crystal's structure and ground state.", "The gap in r²SCAN+rVV10 is typically 20 to 30% too narrow, by our tests."], "caution": "The crystal's structure or ground state is in some doubt; see the notes after the results.", "values": {"has_imaginary_modes": false, "highest_frequency_cm-1": 367, "optical_frequencies_at_gamma_cm-1": [36, 64, 72, 73, 76, 76, 77, 79, 90, 91, 100, 105, 106, 107, 119, 122, 128, 136, 138, 144, 145, 149, 150, 153, 163, 165, 165, 172, 174, 177, 183, 195, 212, 214, 218, 221, 227, 231, 237, 243, 243, 245, 271, 271, 274, 276, 277, 281, 284, 288, 289, 292, 295, 302, 320, 339, 345], "highest_longitudinal_frequency_at_gamma_cm-1": 367, "frequencies_at_zone_boundary_cm-1": {"q = (1/2, 0, 1/2)": [26, 26, 51, 51, 71, 71, 73, 73, 73, 73, 77, 77, 101, 101, 102, 102, 111, 111, 121, 121, 135, 135, 138, 138, 140, 140, 170, 170, 175, 175, 178, 178, 188, 188, 210, 210, 213, 213, 226, 226, 228, 228, 236, 236, 267, 267, 277, 277, 278, 278, 281, 281, 292, 292, 298, 298, 334, 334, 336, 336], "q = (0, 0, 1/2)": [34, 34, 49, 49, 58, 58, 63, 63, 80, 80, 87, 87, 96, 96, 116, 116, 125, 125, 128, 128, 133, 133, 152, 152, 155, 155, 162, 162, 162, 162, 165, 165, 180, 180, 202, 202, 212, 212, 222, 222, 231, 231, 238, 238, 261, 261, 275, 275, 280, 280, 285, 285, 290, 290, 299, 299, 340, 340, 344, 344], "q = (0, 1/2, 0)": [35, 35, 45, 45, 50, 50, 76, 76, 83, 83, 83, 83, 99, 99, 104, 104, 123, 123, 128, 128, 135, 135, 139, 139, 155, 155, 164, 164, 171, 171, 174, 174, 183, 183, 190, 190, 220, 220, 227, 227, 239, 239, 242, 242, 259, 259, 273, 273, 278, 278, 285, 285, 291, 291, 298, 298, 331, 331, 344, 344], "q = (1/2, 0, 0)": [36, 36, 55, 55, 65, 65, 76, 76, 78, 78, 83, 83, 96, 96, 120, 120, 123, 123, 127, 127, 133, 133, 144, 144, 147, 147, 160, 160, 169, 169, 173, 173, 174, 174, 206, 206, 211, 211, 220, 220, 232, 232, 237, 237, 274, 274, 275, 275, 277, 277, 282, 282, 291, 291, 295, 295, 339, 339, 355, 355], "q = (1/2, 1/2, 0)": [37, 37, 37, 37, 73, 73, 73, 73, 81, 81, 81, 81, 113, 113, 113, 113, 134, 134, 134, 134, 140, 140, 140, 140, 151, 151, 151, 151, 170, 170, 170, 170, 183, 183, 183, 183, 218, 218, 218, 218, 233, 233, 233, 233, 272, 272, 272, 272, 282, 282, 282, 282, 292, 292, 292, 292, 348, 348, 348, 348], "q = (0, 1/2, 1/2)": [47, 47, 48, 48, 64, 64, 65, 65, 69, 69, 76, 76, 114, 114, 122, 122, 129, 129, 130, 130, 134, 134, 144, 144, 148, 148, 161, 161, 163, 163, 177, 177, 182, 182, 184, 184, 219, 219, 220, 220, 228, 228, 237, 237, 259, 259, 279, 279, 281, 281, 281, 281, 290, 290, 300, 300, 341, 341, 346, 346], "q = (1/2, 1/2, 1/2)": [55, 55, 55, 55, 59, 59, 59, 59, 80, 80, 80, 80, 98, 98, 98, 98, 119, 119, 119, 119, 137, 137, 137, 137, 166, 166, 166, 166, 172, 172, 172, 172, 191, 191, 191, 191, 220, 220, 220, 220, 232, 232, 232, 232, 273, 273, 273, 273, 281, 281, 281, 281, 293, 293, 293, 293, 338, 338, 338, 338]}, "dispersion_cm-1": {"(ζ, 0, 0)": {"ζ = 0": [0, 0, 0, 36, 64, 73, 73, 75, 76, 77, 79, 90, 91, 100, 105, 106, 107, 119, 122, 136, 136, 138, 144, 145, 149, 150, 156, 163, 165, 165, 172, 174, 177, 185, 212, 214, 218, 221, 222, 227, 231, 237, 243, 243, 259, 271, 274, 274, 276, 277, 281, 284, 288, 289, 295, 302, 320, 339, 345, 367], "ζ = 1/4*": [32, 32, 38, 50, 63, 69, 71, 76, 77, 81, 83, 86, 94, 101, 106, 109, 113, 117, 119, 129, 136, 139, 140, 143, 151, 158, 162, 166, 167, 168, 170, 173, 173, 181, 208, 211, 213, 216, 219, 225, 232, 233, 240, 240, 266, 273, 275, 275, 278, 279, 280, 283, 289, 291, 294, 299, 327, 344, 345, 364], "ζ = 1/2": [36, 36, 55, 55, 65, 65, 76, 76, 78, 78, 83, 83, 96, 96, 120, 120, 123, 123, 127, 127, 133, 133, 144, 144, 147, 147, 160, 160, 169, 169, 173, 173, 174, 174, 206, 206, 211, 211, 220, 220, 232, 232, 237, 237, 274, 274, 275, 275, 277, 277, 282, 282, 291, 291, 295, 295, 339, 339, 355, 355]}, "(0, ζ, 0)": {"ζ = 0": [0, 0, 0, 36, 64, 72, 73, 75, 76, 78, 79, 91, 100, 103, 105, 106, 107, 119, 122, 128, 136, 144, 145, 149, 150, 153, 158, 163, 165, 165, 172, 177, 178, 183, 195, 212, 214, 221, 227, 231, 237, 243, 243, 245, 247, 271, 271, 274, 276, 277, 284, 286, 289, 292, 295, 302, 320, 338, 339, 345], "ζ = 1/4*": [18, 25, 36, 42, 52, 67, 69, 74, 79, 82, 84, 91, 93, 102, 104, 109, 118, 120, 123, 127, 130, 141, 143, 143, 154, 158, 159, 165, 166, 170, 175, 175, 179, 181, 191, 206, 215, 223, 227, 229, 237, 242, 243, 244, 252, 267, 271, 275, 276, 278, 284, 286, 290, 292, 295, 301, 324, 336, 341, 345], "ζ = 1/2": [35, 35, 45, 45, 50, 50, 76, 76, 83, 83, 83, 83, 99, 99, 104, 104, 123, 123, 128, 128, 135, 135, 139, 139, 155, 155, 164, 164, 171, 171, 174, 174, 183, 183, 190, 190, 220, 220, 227, 227, 239, 239, 242, 242, 259, 259, 273, 273, 278, 278, 285, 285, 291, 291, 298, 298, 331, 331, 344, 344]}, "(0, 0, ζ)": {"ζ = 0": [0, 0, 0, 36, 64, 72, 73, 76, 76, 77, 79, 90, 91, 100, 106, 107, 113, 119, 122, 128, 138, 144, 145, 149, 149, 153, 163, 164, 165, 165, 172, 174, 177, 183, 195, 212, 218, 221, 223, 227, 231, 243, 243, 245, 261, 271, 274, 276, 277, 279, 281, 284, 288, 289, 292, 295, 320, 339, 345, 353], "ζ = 1/4*": [23, 34, 40, 53, 56, 58, 67, 70, 73, 82, 86, 87, 89, 98, 110, 112, 115, 120, 124, 135, 135, 136, 147, 148, 153, 156, 162, 164, 165, 172, 173, 174, 174, 176, 195, 212, 214, 215, 219, 226, 231, 235, 242, 243, 258, 266, 275, 276, 280, 282, 284, 285, 289, 289, 294, 296, 330, 340, 344, 350], "ζ = 1/2": [34, 34, 49, 49, 58, 58, 63, 63, 80, 80, 87, 87, 96, 96, 116, 116, 125, 125, 128, 128, 133, 133, 152, 152, 155, 155, 162, 162, 162, 162, 165, 165, 180, 180, 202, 202, 212, 212, 222, 222, 231, 231, 238, 238, 261, 261, 275, 275, 280, 280, 285, 285, 290, 290, 299, 299, 340, 340, 344, 344]}}, "density_of_states": {"bin_width_cm-1": 20, "percent_of_modes": [0, 3, 5, 9, 6, 7, 9, 6, 11, 4, 5, 9, 2, 8, 11, 0, 2, 4, 0]}, "mean_frequency_cm-1": 181, "mean_frequency_by_element_cm-1": {"La": 99, "Y": 157, "S": 216}, "debye_temperature_of_the_mean_frequency_K": 347, "widest_gap_cm-1": 18, "branch_groups": [{"branches": 56, "range_cm-1": [0, 302], "kinetic_energy_percent": {"S": 58, "La": 21, "Y": 21}}, {"branches": 4, "range_cm-1": [320, 367], "kinetic_energy_percent": {"S": 91}}], "zero_point_energy_meV_per_atom": 33.7, "vibrational_free_energy_meV_per_atom": {"50 K": 33, "100 K": 29, "200 K": 10, "298 K": -19, "600 K": -151, "1000 K": -386}, "vibrational_entropy_J_per_K_mol_atoms": {"50 K": 3.9, "100 K": 11.4, "200 K": 24.1, "298 K": 33.0, "600 K": 49.7, "1000 K": 62.3}, "isochoric_heat_capacity_J_per_K_mol_atoms": {"50 K": 7.0, "100 K": 14.8, "200 K": 21.2, "298 K": 23.1, "600 K": 24.5, "1000 K": 24.8}, "isochoric_specific_heat_at_298_K_J_per_g_K": 0.357, "mean_on_site_force_constant_N_per_m": {"La": 106, "Y": 155, "S": 101}, "rms_displacement_along_one_axis_at_298_K_Å": {"La": 0.109, "Y": 0.091, "S": 0.111}, "rms_displacement_along_one_axis_at_0_K_Å": {"La": 0.04, "Y": 0.04, "S": 0.056}, "rms_displacement_by_axis_at_298_K_Å": {"La": {"a": 0.086, "b": 0.129, "c": 0.107}, "Y": {"a": 0.085, "b": 0.091, "c": 0.096}, "S": {"a": 0.1, "b": 0.123, "c": 0.11}}}, "structure": {"cell": {"a": 7.423, "b": 9.981, "c": 6.764}, "sites": [["La", "4c", 0.0918, 0.25, 0.4653], ["Y", "4a", 0, 0, 0], ["S", "4c", 0.4458, 0.25, 0.6426], ["S", "8d", 0.1869, 0.5704, 0.6777]], "relaxed_in": "r²SCAN+rVV10", "starting_structure": "a guess, made by putting other elements into another crystal's structure, and relaxing or resizing it with learned potentials"}, "ground_state": {"method": "r²SCAN+rVV10", "program": "dft", "energy_above_hull_meV_per_atom": 26, "magnetic_order": "none"}, "notes_on_the_results": {"notes": ["The zone's boundary is listed only where a wave doubles the cell. The softest mode there has 60% of its kinetic energy on La, 28% on S and 12% on Y, and moves the atoms mostly along b.", "The remaining notes are on the crystal's structure and ground state.", "The crystal lies 26 meV per atom above another structure of this formula, one from the Materials Project in space group P2_1/m."]}, "run_times": {"this_property": ["r²SCAN+rVV10 single point (20 atoms, 32 k-points): 34 s on 4 vCPUs (Intel Xeon).", "r²SCAN+rVV10 single point, 80 runs: from 9 s (20 atoms, 32 k-points) to 64 s (40 atoms, 16 k-points) on 16 vCPUs, summing to 38 min.", "r²SCAN DFPT permittivity and Born charges with their ground state (20 atoms, 36 k-points, further k-points of its own for the field's response): 91 s on 16 vCPUs (Intel Xeon).", "phonopy, phonon spectrum and thermal properties from given force constants (20 atoms): 4 s on 4 vCPUs (AMD EPYC).", "phonopy, phonon density of states from given force constants (20 atoms): 2 s on 4 vCPUs (AMD EPYC).", "phonopy, phonon dispersion from given force constants (20 atoms): 2 s on 4 vCPUs (AMD EPYC).", "Together these used 11 vCPU-hours."]}}